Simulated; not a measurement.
{"film": "amorphous In–Ga oxide (In:Ga = 1:2)", "defect": "none", "method": "Plane-wave PAW DFT in VASP 6.6.1, with the potentials In_d, Ga_d_GW, Zn, O and H, at 450 eV, in a periodic amorphous cell of about 72 metal atoms, made self-consistent at the one k-point (¼, ¼, ¼). Each run begins with a rough one in PBEsol, which in a charged cell gives a BRMIX warning, as it starts from neutral atoms. Every run is a single point at a structure that r²SCAN relaxed in our DFT code, in a cell that a learned potential had quenched. r²SCAN and LAK are meta-GGAs, and HSE06 is a screened hybrid. A shift is a core electron's binding energy, as XPS sees it, less its element's mean in the perfect cell. An initial-state shift has no hole, and is that of the depth of r²SCAN's 1s level, for the metals too. A shift with the hole comes from the cost in total energy of taking an electron from one atom's O 1s, In 3d, Ga 2p or Zn 2p shell and out of the cell, while the valence electrons relax, without spin, and the atoms and the other core electrons are held. That cost less the 1s level's depth is set against its mean over eight O, or two atoms of that metal, drawn at random from the perfect cell, and the difference is added to the initial-state shift. So a cell's drawn atoms of one element have the same mean shift in every method, and the methods' agreement on the metals is partly by construction. The crystals were relaxed in r²SCAN in VASP, and then run likewise. In, Ga and Zn count as bonded to O within 2.65, 2.35 and 2.5 Å, and to H within 2.45, 2.2 and 2.25, and H to O within 1.3.", "film's_making": "The film is modelled by 8 cubic, periodic and stoichiometric cells of 180 atoms, with no surface and no hydrogen of their own. A learned potential cooled each from a melt, at 10 K/ps from 1,900 to 700 K, at no pressure. r²SCAN relaxed the cells to zero pressure, though a cube keeps a shear stress of about 1 GPa, and aged them: it put a vacancy (neutral, and +2) or a proton at each O, or a hydride beside each metal atom, relaxed, undid that and relaxed again, and kept any form that was over 0.04 eV lower with no O–O or metal–metal bond. A wider search can still find lower ones. A sputtered or ALD film isn't made so, and its structure may differ.", "known_errors": "An initial-state shift can have the wrong sign beside a defect: in our first 450 or so defects, r²SCAN's hole added 0.4 to 1.0 eV at a hydroxyl, and took 0.3 to 1.0 eV from a metal with trapped electrons, 0.2 ± 0.1 from a hydride's metal and 0.1 ± 0.2 from an O beside a vacancy. Beside a charged defect that was alone, with no free carriers, the shifts would be roughly 0.2 eV higher for each positive charge and lower for each negative one, which can be 100% of them, and that isn't added. The few drawn atoms leave the zero of the shifts with a hole unsure by about 0.04 eV, or 8% of a shift of 0.5 eV. In five defects' cells, a cutoff of 600 eV or four k-points moved r²SCAN's shifts by at most 0.01 eV, or 2% of their mean size. Between gases, such shifts were within about 5% of those of PySCF with all electrons, though each metal had only two or three gases. No larger cell was tried, and no second code has repeated a film.", "lab_check": "Against hydroxyls' measured O 1s shifts in eight crystalline hydroxides and oxyhydroxides, r²SCAN's were 14% (0.16 eV) off on average, mostly too small, which passes our bar of 25%. LAK's and HSE06's were 12% off. In amorphous InGaZnO₄, ZnGa₂O₄ and ZnAl₂O₄, seven separations of O 1s from a metal's line, less the same in that metal's own oxide, were 92% (0.23 eV) off in r²SCAN, which misses that bar, though the sources themselves scatter by 0.1 to 0.3 eV. The shifts of metal–metal bonds in GaSe and InSe had the right sign and were 33% too small, but are too few for a test. No shift at a vacancy or a hydride was checked.", "series": "XPS shifts: perfect cells of amorphous In–Ga oxide (In:Ga = 1:2)", "cell": {"name": "cell 3", "atoms": "In24 Ga48 O108", "side_Å": 12.97, "film's_density_g/cm³": 5.82}, "atoms": [{"line": "In 3d of atom 12", "neighbours": "O at 2.01, 2.05, 2.10, 2.20, 2.23 and 2.59 Å; nearest metal In at 3.07 Å", "initial-state_shift_in_r²SCAN_eV": 0.01, "shift_with_the_hole_eV": {"r²SCAN": 0.06, "LAK": 0.04, "HSE06": 0.06}}, {"line": "In 3d of atom 15", "neighbours": "O at 2.12, 2.15, 2.17, 2.19, 2.29 and 2.31 Å; nearest metal Ga at 3.15 Å", "initial-state_shift_in_r²SCAN_eV": 0.24, "shift_with_the_hole_eV": {"r²SCAN": 0.18, "LAK": 0.2, "HSE06": 0.18}}, {"line": "Ga 2p of atom 46", "neighbours": "O at 1.90, 1.98, 1.99, 2.00 and 2.00 Å; nearest metal Ga at 3.22 Å", "initial-state_shift_in_r²SCAN_eV": 0.34, "shift_with_the_hole_eV": {"r²SCAN": 0.31, "LAK": 0.33, "HSE06": 0.33}}, {"line": "Ga 2p of atom 55", "neighbours": "O at 1.87, 1.88, 1.92, 1.96 and 2.13 Å; nearest metal In at 3.08 Å", "initial-state_shift_in_r²SCAN_eV": -0.43, "shift_with_the_hole_eV": {"r²SCAN": -0.4, "LAK": -0.43, "HSE06": -0.43}}, {"line": "O 1s of atom 100", "neighbours_(and_how_many_O_each_metal_has)": "Ga at 1.89 Å (6 O), In at 2.06 Å (5 O), In at 2.11 Å (5 O)", "initial-state_shift_in_r²SCAN_eV": -0.4, "shift_with_the_hole_eV": {"r²SCAN": -0.45, "LAK": -0.45, "HSE06": -0.45}}, {"line": "O 1s of atom 103", "neighbours_(and_how_many_O_each_metal_has)": "Ga at 1.88 Å (4 O), Ga at 1.94 Å (4 O), In at 2.23 Å (6 O), In at 2.31 Å (6 O)", "initial-state_shift_in_r²SCAN_eV": 0.7, "shift_with_the_hole_eV": {"r²SCAN": 0.72, "LAK": 0.74, "HSE06": 0.74}}, {"line": "O 1s of atom 106", "neighbours_(and_how_many_O_each_metal_has)": "Ga at 1.82 Å (5 O), Ga at 1.89 Å (5 O), Ga at 2.04 Å (5 O)", "initial-state_shift_in_r²SCAN_eV": -0.34, "shift_with_the_hole_eV": {"r²SCAN": -0.18, "LAK": -0.19, "HSE06": -0.19}}, {"line": "O 1s of atom 131", "neighbours_(and_how_many_O_each_metal_has)": "Ga at 1.84 Å (4 O), Ga at 1.84 Å (4 O), Ga at 1.89 Å (5 O)", "initial-state_shift_in_r²SCAN_eV": 0.76, "shift_with_the_hole_eV": {"r²SCAN": 1.11, "LAK": 1.14, "HSE06": 1.14}}, {"line": "O 1s of atom 137", "neighbours_(and_how_many_O_each_metal_has)": "Ga at 1.83 Å (4 O), In at 2.08 Å (5 O), In at 2.20 Å (6 O)", "initial-state_shift_in_r²SCAN_eV": -0.54, "shift_with_the_hole_eV": {"r²SCAN": -0.54, "LAK": -0.53, "HSE06": -0.55}}, {"line": "O 1s of atom 143", "neighbours_(and_how_many_O_each_metal_has)": "In at 2.08 Å (5 O), In at 2.09 Å (5 O), In at 2.15 Å (5 O)", "initial-state_shift_in_r²SCAN_eV": -0.41, "shift_with_the_hole_eV": {"r²SCAN": -0.67, "LAK": -0.67, "HSE06": -0.67}}, {"line": "O 1s of atom 159", "neighbours_(and_how_many_O_each_metal_has)": "Ga at 1.92 Å (5 O), In at 2.13 Å (6 O), In at 2.14 Å (6 O), In at 2.38 Å (6 O)", "initial-state_shift_in_r²SCAN_eV": -0.3, "shift_with_the_hole_eV": {"r²SCAN": -0.45, "LAK": -0.5, "HSE06": -0.47}}, {"line": "O 1s of atom 162", "neighbours_(and_how_many_O_each_metal_has)": "Ga at 1.91 Å (5 O), In at 2.07 Å (5 O), In at 2.15 Å (7 O)", "initial-state_shift_in_r²SCAN_eV": -0.8, "shift_with_the_hole_eV": {"r²SCAN": -0.87, "LAK": -0.88, "HSE06": -0.89}}], "initial-state_shifts_of_all_its_atoms_in_r²SCAN_eV": {"In": {"atoms": 24, "standard_deviation": 0.27, "least": -0.65, "most": 0.4, "mean_by_neighbours,_where_three_or_more_have_them": {"the 9 with 5 O": 0.05, "the 14 with 6 O": -0.03}}, "Ga": {"atoms": 48, "standard_deviation": 0.25, "least": -0.65, "most": 0.43, "mean_by_neighbours,_where_three_or_more_have_them": {"the 26 with 4 O": 0.08, "the 18 with 5 O": -0.12, "the 4 with 6 O": 0.05}}, "O": {"atoms": 108, "standard_deviation": 0.41, "least": -0.81, "most": 1.06, "mean_by_neighbours,_where_three_or_more_have_them": {"the 22 with Ga3": 0.23, "the 21 with In2Ga": -0.33, "the 12 with In2Ga2": 0.1, "the 7 with In3Ga": -0.06, "the 33 with InGa2": -0.05, "the 10 with InGa3": 0.33}}}, "mean_binding_energy_of_O_1s_less_a_metal_line's,_less_the_same_in_its_crystalline_oxide_eV": {"In 3d, against In₂O₃": {"r²SCAN": 0.24, "LAK": 0.23, "HSE06": 0.23}, "Ga 2p, against β-Ga₂O₃": {"r²SCAN": -0.3, "LAK": -0.31, "HSE06": -0.3}}, "mean_seconds_for_one_hole_on_16_vCPUs,_with_the_last_two_starting_from_r²SCAN's_orbitals": {"the start in PBEsol": 300, "r²SCAN": 480, "LAK": 585, "HSE06": 3264}, "run_times": ["r²SCAN ground state, with core levels and field gradients, in VASP (180 atoms): 1,068 s on 16 vCPUs (Intel Xeon).", "single points with a core hole in r²SCAN, then LAK, then HSE06, in VASP, 12 runs (180 atoms): 3,562 to 5,814 s each on 16 vCPUs (AMD EPYC, Intel Xeon).", "LAK ground state, with core levels and field gradients, in VASP (180 atoms): 976 s on 16 vCPUs (Intel Xeon).", "HSE06 ground state, with core levels and field gradients, in VASP (180 atoms): 4,736 s on 16 vCPUs (AMD EPYC)."]}